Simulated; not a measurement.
{"series": "Ions by the loss of Br from InMeₙBr, in the gas", "what_changes": "the number of Me ligands, n", "about": "These values are gathered from the members' own records, and the series may have further members that aren't given here. A pair of members is compared in the methods that have both. The methods disagree on it if two put it in opposite orders, each by more than any stated margin, and it's otherwise too close to tell if one is within that margin. Signs are counted likewise. A percentage is null where the mean size is within the margin. Agreement between methods doesn't show that they're right.", "quantities": [{"quantity": "the threshold at 0 K of dissociative attachment, with the electron on what is lost, in eV", "methods_and_checks": ["A threshold is the least energy that an electron has to bring for the parts at rest, with no barrier or resonance calculated, and a negative one means that the step gives out energy. Single points in PySCF, in a triple-zeta basis with diffuse functions (quadruple zeta for CCSD(T)), on ωB97X-D3(BJ) structures, with a shared spin–orbit shift and, unless the value is vertical, zero-point energy. A member may never have been made. Each ion has the lowest form that any start reached. Other isomers weren't searched for, and may lie lower. Thresholds of attachment aren't checked against measurements."], "members": [{"member": "e⁻ + InBr → In + Br⁻", "ωB97M-V": 0.54, "PBE0-D3(BJ)": 0.6, "r²SCAN-D4": 0.61, "B2GP-PLYP-D3(BJ)": 0.68, "CCSD(T)": 0.56}, {"member": "e⁻ + InMeBr → InMe + Br⁻", "ωB97M-V": -1.04, "PBE0-D3(BJ)": -0.9, "r²SCAN-D4": -0.81, "B2GP-PLYP-D3(BJ)": -0.99, "CCSD(T)": -1.09}, {"member": "e⁻ + InMe2Br → InMe2 + Br⁻", "ωB97M-V": 0.53, "PBE0-D3(BJ)": 0.52, "r²SCAN-D4": 0.47, "B2GP-PLYP-D3(BJ)": 0.58, "CCSD(T)": 0.54}], "agreement": {"margin": 0.05, "all methods": {"on_each_member's_sign": {"agree": 3, "disagree": 0}, "on_each_pair's_order": {"agree": 2, "disagree": 0, "too_close_to_tell": 1}}, "PBE0-D3(BJ) against ωB97M-V": {"on_each_member's_sign": {"agree": 3, "disagree": 0}, "on_each_pair's_order": {"agree": 2, "disagree": 0, "too_close_to_tell": 1}, "mean_difference": 0.0633, "mean_absolute_difference_as_percent_of_the_mean_size": 10.0, "mean_absolute_difference_in_changes_between_members_as_percent_of_their_mean_size": 9.5}, "r²SCAN-D4 against ωB97M-V": {"on_each_member's_sign": {"agree": 3, "disagree": 0}, "on_each_pair's_order": {"agree": 2, "disagree": 0, "too_close_to_tell": 1}, "mean_difference": 0.08, "mean_absolute_difference_as_percent_of_the_mean_size": 17.1, "mean_absolute_difference_in_changes_between_members_as_percent_of_their_mean_size": 18.4}, "B2GP-PLYP-D3(BJ) against ωB97M-V": {"on_each_member's_sign": {"agree": 3, "disagree": 0}, "on_each_pair's_order": {"agree": 2, "disagree": 0, "too_close_to_tell": 1}, "mean_difference": 0.08, "mean_absolute_difference_as_percent_of_the_mean_size": 11.4, "mean_absolute_difference_in_changes_between_members_as_percent_of_their_mean_size": 5.7}, "CCSD(T) against ωB97M-V": {"on_each_member's_sign": {"agree": 3, "disagree": 0}, "on_each_pair's_order": {"agree": 2, "disagree": 0, "too_close_to_tell": 1}, "mean_difference": -0.00667, "mean_absolute_difference_as_percent_of_the_mean_size": 3.8, "mean_absolute_difference_in_changes_between_members_as_percent_of_their_mean_size": 4.4}}}, {"quantity": "the threshold at 0 K of dissociative ionisation, in eV", "methods_and_checks": ["A threshold is the least energy that an electron has to bring for the parts at rest, with no barrier or resonance calculated, and a negative one means that the step gives out energy. Single points in PySCF, in a triple-zeta basis with diffuse functions (quadruple zeta for CCSD(T)), on ωB97X-D3(BJ) structures, with a shared spin–orbit shift and, unless the value is vertical, zero-point energy. A member may never have been made. Each ion has the lowest form that any start reached. Other isomers weren't searched for, and may lie lower. The check that follows covers only the members that are marked as within it. On 16 measured thresholds of dissociative ionisation (of halomethanes, three hydrides and three carbonyls), ωB97M-V is off by a mean of 0.25 eV (2.1%), which passes the limit of 3% that was set beforehand, as do its trends."], "members": [{"member": "e⁻ + InBr → In⁺ + Br + 2 e⁻", "ωB97M-V": 9.54, "PBE0-D3(BJ)": 9.68, "r²SCAN-D4": 9.85, "B2GP-PLYP-D3(BJ)": 9.64, "CCSD(T)": 9.57}, {"member": "e⁻ + InMeBr → InMe⁺ + Br + 2 e⁻", "ωB97M-V": 9.6, "PBE0-D3(BJ)": 9.65, "r²SCAN-D4": 9.77, "B2GP-PLYP-D3(BJ)": 9.57, "CCSD(T)": 9.59}, {"member": "e⁻ + InMe2Br → InMe2⁺ + Br + 2 e⁻", "ωB97M-V": 9.58, "PBE0-D3(BJ)": 9.59, "r²SCAN-D4": 9.7, "B2GP-PLYP-D3(BJ)": 9.6, "CCSD(T)": 9.65}], "agreement": {"margin": 0.05, "all methods": {"on_each_member's_sign": {"agree": 3, "disagree": 0}, "on_each_pair's_order": {"agree": 0, "disagree": 3}}, "PBE0-D3(BJ) against ωB97M-V": {"on_each_member's_sign": {"agree": 3, "disagree": 0}, "on_each_pair's_order": {"agree": 0, "disagree": 0, "too_close_to_tell": 3}, "mean_difference": 0.0667, "mean_absolute_difference_as_percent_of_the_mean_size": 0.7, "mean_absolute_difference_in_changes_between_members_as_percent_of_their_mean_size": null}, "r²SCAN-D4 against ωB97M-V": {"on_each_member's_sign": {"agree": 3, "disagree": 0}, "on_each_pair's_order": {"agree": 0, "disagree": 1, "too_close_to_tell": 2}, "mean_difference": 0.2, "mean_absolute_difference_as_percent_of_the_mean_size": 2.1, "mean_absolute_difference_in_changes_between_members_as_percent_of_their_mean_size": null}, "B2GP-PLYP-D3(BJ) against ωB97M-V": {"on_each_member's_sign": {"agree": 3, "disagree": 0}, "on_each_pair's_order": {"agree": 0, "disagree": 1, "too_close_to_tell": 2}, "mean_difference": 0.03, "mean_absolute_difference_as_percent_of_the_mean_size": 0.5, "mean_absolute_difference_in_changes_between_members_as_percent_of_their_mean_size": null}, "CCSD(T) against ωB97M-V": {"on_each_member's_sign": {"agree": 3, "disagree": 0}, "on_each_pair's_order": {"agree": 0, "disagree": 0, "too_close_to_tell": 3}, "mean_difference": 0.03, "mean_absolute_difference_as_percent_of_the_mean_size": 0.4, "mean_absolute_difference_in_changes_between_members_as_percent_of_their_mean_size": null}}}, {"quantity": "the threshold at 0 K of dissociative attachment, with the electron on what remains, in eV", "methods_and_checks": ["A threshold is the least energy that an electron has to bring for the parts at rest, with no barrier or resonance calculated, and a negative one means that the step gives out energy. Single points in PySCF, in a triple-zeta basis with diffuse functions (quadruple zeta for CCSD(T)), on ωB97X-D3(BJ) structures, with a shared spin–orbit shift and, unless the value is vertical, zero-point energy. A member may never have been made. Each ion has the lowest form that any start reached. Other isomers weren't searched for, and may lie lower. Thresholds of attachment aren't checked against measurements."], "members": [{"member": "e⁻ + InBr → In⁻ + Br", "note": "One determinant may give only part of the spin–orbit lowering of the free In⁻, so thresholds that produce it may be too high.", "ωB97M-V": 3.54, "PBE0-D3(BJ)": 3.49, "r²SCAN-D4": 3.49, "B2GP-PLYP-D3(BJ)": 3.68, "CCSD(T)": 3.52}, {"member": "e⁻ + InMeBr → InMe⁻ + Br", "ωB97M-V": 2.09, "PBE0-D3(BJ)": 2.14, "r²SCAN-D4": 2.21, "B2GP-PLYP-D3(BJ)": 2.14, "CCSD(T)": 2.02}, {"member": "e⁻ + InMe2Br → InMe2⁻ + Br", "ωB97M-V": 2.53, "PBE0-D3(BJ)": 2.63, "r²SCAN-D4": 2.63, "B2GP-PLYP-D3(BJ)": 2.58, "CCSD(T)": 2.48}], "agreement": {"margin": 0.05, "all methods": {"on_each_member's_sign": {"agree": 3, "disagree": 0}, "on_each_pair's_order": {"agree": 3, "disagree": 0}}, "PBE0-D3(BJ) against ωB97M-V": {"on_each_member's_sign": {"agree": 3, "disagree": 0}, "on_each_pair's_order": {"agree": 3, "disagree": 0}, "mean_difference": 0.0333, "mean_absolute_difference_as_percent_of_the_mean_size": 2.5, "mean_absolute_difference_in_changes_between_members_as_percent_of_their_mean_size": 10.3}, "r²SCAN-D4 against ωB97M-V": {"on_each_member's_sign": {"agree": 3, "disagree": 0}, "on_each_pair's_order": {"agree": 3, "disagree": 0}, "mean_difference": 0.0567, "mean_absolute_difference_as_percent_of_the_mean_size": 3.3, "mean_absolute_difference_in_changes_between_members_as_percent_of_their_mean_size": 11.7}, "B2GP-PLYP-D3(BJ) against ωB97M-V": {"on_each_member's_sign": {"agree": 3, "disagree": 0}, "on_each_pair's_order": {"agree": 3, "disagree": 0}, "mean_difference": 0.08, "mean_absolute_difference_as_percent_of_the_mean_size": 2.9, "mean_absolute_difference_in_changes_between_members_as_percent_of_their_mean_size": 6.2}, "CCSD(T) against ωB97M-V": {"on_each_member's_sign": {"agree": 3, "disagree": 0}, "on_each_pair's_order": {"agree": 3, "disagree": 0}, "mean_difference": -0.0467, "mean_absolute_difference_as_percent_of_the_mean_size": 1.7, "mean_absolute_difference_in_changes_between_members_as_percent_of_their_mean_size": 3.4}}}]}